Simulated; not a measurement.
{"formula": "CaLa3Pd12", "space_group": "P4/mmm", "property": "orbital make-up of the electronic states", "method": {"name": "r²SCAN, with Löwdin's projections of the states", "program": "our DFT code", "known_error": "In our tests on 61 crystals, our DFT code and VASP agreed within 0.05 eV on a centre and 1 point on a share nine times in ten, but another choice of orbitals often changes a share by 10 to 60% of itself, and typically moves a centre by 0.1 eV, or by 0.3 for an early metal's d and 0.7 for a metal's p."}, "notes": ["Our DFT code projects the states on free atoms' orbitals, made orthogonal by Löwdin's method, and our own script averages over energy, so counts and shares are approximate.", "A shell's centre is the mean energy of the middle 80% of its filled states, over all its element's atoms, and its marks are the means around their 10% and 90% points. Its count includes its share of the bonds, so a formally empty shell has one too.", "Energies are from the Fermi level, and states are counted down to −12 eV, or −17 for La 5d. A shell may have gaps between its marks, so its centre is a mean and needn't be a level. Weight in a distant band can pull a mark far out, and the centre too.", "Densities of states are of both spins, and are converged to about 5%, except beside narrow peaks and in dips. Those at the Fermi level are averaged over about 0.1 eV, so beside a steep edge they take in its tail.", "The empty d shell of Ca is projected on for the shares, and not for the counts.", "The d shells of Ca and La are wide enough to take in part of the neighbours' states, so their weight in the filled states and at the Fermi level can be too high.", "The f shell of La is empty in the free atom, so its count is mixed in from other states, and its weight in the filled states and at the Fermi level depends much on the projection."], "caution": "Some of these results are doubtful; see the notes after them.", "structure": {"cell": {"a": 4.185, "c": 16.63}, "sites": [["Ca", "1a", 0, 0, 0], ["La", "1b", 0, 0, 0.5], ["La", "2g", 0, 0, 0.2447], ["Pd", "1c", 0.5, 0.5, 0], ["Pd", "1d", 0.5, 0.5, 0.5], ["Pd", "2h", 0.5, 0.5, 0.2484], ["Pd", "4i", 0, 0.5, 0.1216], ["Pd", "4i", 0, 0.5, 0.3738]], "relaxed_in": "r²SCAN", "starting_structure": "a calculated one from the Alexandria database"}, "values": {"filled_shells": {"La 5d": {"electrons_per_atom": 2.2, "centre_eV": -2.95, "lower_mark_eV": -4.3, "upper_mark_eV": -0.8}, "La 4f": {"electrons_per_atom": 0.3, "centre_eV": -2.36, "lower_mark_eV": -3.8, "upper_mark_eV": -1.0}, "Pd 4d": {"electrons_per_atom": 9.4, "centre_eV": -2.51, "lower_mark_eV": -3.9, "upper_mark_eV": -1.1}}, "states_at_the_fermi_level_per_eV_per_atom": 0.27, "mean_states_per_eV_per_atom_in_ranges_from_the_fermi_level": {"−1.5 to 0 eV": 0.99, "−0.3 to 0 eV": 0.47, "0 to 0.3 eV": 0.26, "0 to 1.5 eV": 0.17}, "shares_at_the_fermi_level_percent": {"Pd 4d": 25, "La 5d": 25, "Ca 3d": 5, "La 4f": 2, "the rest": 43}, "states_at_the_fermi_level_per_eV_per_atom_of_its_element": {"Ca 3d": 0.21, "La 5d": 0.36, "La 4f": 0.026, "Pd 4d": 0.092}}, "ground_state": {"method": "r²SCAN", "program": "our DFT code", "energy_above_hull_meV_per_atom": 16, "magnetic_order": "none"}, "notes_on_the_results": {"notes": ["Within 1.5 eV of the Fermi level the density of states, per eV and atom and averaged over about 0.1 eV, is highest (2.15) at the lower end of that range. Within 1.5 eV of the Fermi level it is lowest (0.081) at the upper end of that range.", "The rest of the states lies in shells that aren't named, such as most elements' outer s, or in no orbital, as between the atoms. At the Fermi level it is so large that the named shells are a poor description. Most metals' empty p shells aren't projected on, so their neighbours' counts and shares take in part of that weight."]}, "run_times": {"this_property": ["Our DFT code, r²SCAN single point with density of states, 2 runs (16 atoms, 243 k-points, 1,024-point k-mesh for the density of states): 35 to 73 s each on 16 vCPUs.", "Of these, the runs added for the analysis of the shells (methods run: r²SCAN) used 19 vCPU-minutes.", "Of these, the runs added for the analysis of the Fermi level (methods run: r²SCAN) used 9.3 vCPU-minutes.", "A calculation may also rest on runs that weren't added for it."]}}